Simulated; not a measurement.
{"material": "amorphous Sb₄₄S₅₆", "family": "selector and phase-change alloys", "design": {"base": "S", "second": "Sb", "second_percent": 44, "third": null, "third_percent": 0, "fourth": null, "fourth_percent": 0}, "nominal_atomic_percent": {"S": 56.0, "Sb": 44.0}, "method": "One cell of this glass, which learned potentials quenched from the melt and DFT then relaxed. One cell's values scatter about the glass's. The melts were cooled under a load, which was chosen to bring six trial glasses near their measured densities. So fast a quench leaves more disorder than a real glass has, and the composition may really crystallise or unmix. VASP then calculated the cells in r²SCAN+rVV10 at one k-point, without spin. A cell counts as relaxed if no force is over 0.15 eV/Å. A learned potential proposes how the ions follow a strain or a field, and directions in which it slides are pinned. That can leave one cell's modulus a fifth too high. The moduli are Voigt's averages, an upper bound. Neighbours are counted within 0.4 Å of the sum of their covalent radii but not across four-membered rings, and their means are over the atoms. The mean bond length averages each kind of bond's median. The formation energy is from the elements' crystals and molecules, whose runs had their own cutoff and k-meshes, with no correction. The electrons' responses are plain r²SCAN's. The spectrum is of independent electrons on a finer mesh, with the empty bands raised by HSE06's shift. Tauc's line is fitted where α is 100,000 to 400,000 per cm. The index is at 1550 nm, from that spectrum alone. The index leaves out the defects' absorption, below the Tauc gap or under 0.25 eV in r²SCAN. A nearly gapless cell's index can be a fifth from the others'.", "check_against_measurements": {"summary": "Against measurements on chalcogenide films and glasses, this method's mean error, and its root-mean-square error in a change, were: density 3% low and 4% (32 cases, and 1 with no value); Young's modulus 14% low and 20% (32 cases); index 7% high and 11% (18 cases); dielectric constant κ 4% high and 24% (8 cases, and 2 with no value); Tauc gap 22% low and 29% (27 cases). Over amorphous materials of all sorts, they were 1% high and 2% for 50 bond lengths, and 1% high and 13% for 53 coordination numbers. Between like materials the Tauc gap did no better than predicting no change. There were too few cases to judge dielectric constant κ. No formation energy or thermal conductivity was compared.", "properties": {"density": {"bar": "met", "least_change_taken_as_resolved": "10%"}, "Young's modulus": {"bar": "missed, with an error in a change of 20%, against a bar of 13% and 44% for predicting no change", "least_change_taken_as_resolved": "22%"}, "refractive index": {"bar": "missed, with an error in a change of 11%, against a bar of 3.5% and 22% for predicting no change", "least_change_taken_as_resolved": "13%"}, "mean bond length": {"bar": "missed, with an error in a change of 2.7% among films, against a bar of 2% and 22% for predicting no change", "least_change_taken_as_resolved": "4%"}, "mean coordination number": {"bar": "missed, with an error in a change of 13% (15% among films), against a bar of 10% and 69% for predicting no change", "least_change_taken_as_resolved": "17%"}}, "failed": {"Tauc gap, between like materials": "an error in a change of 29%, against a bar of 9% and 24% for predicting no change"}}, "atoms_in_the_cell": {"S": 56, "Sb": 44}, "density_g_per_cm3": 4.166, "youngs_modulus_gpa": 19.408, "mean_coordination": 2.56, "mean_bond_length_angstrom": 2.533, "formation_energy_ev_per_atom": -0.168, "bulk_modulus_gpa": 15.462, "shear_modulus_gpa": 7.518, "failures": [], "structure_from_the_learned_potential": {"cubic_cell_side_angstrom": 14.119, "positions_angstrom": {"S": [[13.973, 9.507, 2.742], [7.724, 5.781, 1.222], [5.947, 4.761, 8.903], [11.308, 12.553, 8.164], [0.236, 11.092, 9.844], [1.768, 1.665, 7.483], [9.076, 12.014, 11.151], [5.046, 13.432, 2.341], [7.994, 13.37, 7.309], [13.347, 10.707, 6.328], [5.843, 8.746, 2.249], [2.871, 7.455, 3.289], [4.75, 12.364, 6.123], [3.07, 6.418, 10.691], [6.678, 8.498, 9.408], [4.03, 7.328, 13.856], [6.647, 13.357, 13.253], [11.948, 13.936, 11.035], [9.982, 13.106, 3.075], [9.521, 10.916, 0.624], [10.395, 8.806, 11.801], [12.155, 0.634, 0.802], [5.525, 8.756, 6.009], [5.921, 11.814, 10.373], [2.936, 6.403, 7.195], [0.838, 0.416, 10.889], [10.12, 5.626, 7.288], [3.629, 10.179, 8.621], [0.104, 3.156, 13.442], [9.057, 9.803, 7.38], [10.734, 3.06, 9.807], [2.609, 1.216, 4.045], [8.958, 1.569, 12.004], [8.191, 1.375, 1.437], [13.057, 6.73, 4.874], [6.345, 5.703, 4.551], [2.856, 3.93, 1.765], [9.817, 6.26, 3.943], [14.03, 12.935, 3.375], [13.745, 9.495, 13.325], [0.352, 6.383, 1.002], [10.903, 9.769, 3.93], [8.494, 5.598, 11.666], [13.534, 7.529, 10.521], [10.699, 4.243, 13.843], [13.375, 3.41, 2.663], [7.472, 11.151, 4.03], [13.332, 4.274, 7.414], [5.386, 1.807, 6.861], [3.126, 0.245, 13.541], [0.533, 3.813, 10.257], [7.04, 9.503, 12.9], [5.253, 4.15, 12.564], [4.036, 10.934, 13.921], [5.072, 1.305, 10.554], [5.94, 2.553, 3.154]], "Sb": [[9.736, 11.873, 6.271], [1.169, 9.473, 5.435], [8.092, 4.489, 3.283], [3.255, 4.722, 8.914], [3.839, 3.357, 4.01], [13.037, 0.234, 5.088], [6.163, 6.006, 11.171], [6.42, 14.072, 5.512], [0.83, 2.438, 5.272], [7.742, 7.513, 5.637], [11.547, 11.45, 2.145], [0.3, 1.694, 1.273], [11.705, 5.172, 9.096], [11.076, 1.177, 2.934], [1.068, 9.202, 11.199], [0.506, 12.692, 7.101], [6.653, 2.25, 8.928], [13.791, 2.085, 8.691], [9.084, 8.624, 13.937], [8.997, 13.909, 13.764], [5.094, 10.534, 4.284], [11.994, 10.377, 9.309], [9.829, 13.967, 9.858], [4.873, 6.488, 2.035], [8.28, 8.922, 3.171], [11.382, 2.421, 12.232], [12.349, 7.552, 12.689], [1.619, 8.483, 1.297], [1.098, 5.226, 3.074], [1.88, 8.501, 8.148], [8.286, 4.015, 13.568], [12.136, 7.831, 2.829], [11.405, 11.524, 11.869], [11.405, 4.876, 5.326], [1.841, 2.431, 11.856], [2.071, 12.284, 4.707], [6.614, 10.378, 7.788], [3.095, 5.281, 12.939], [4.879, 9.566, 10.693], [4.171, 13.357, 9.493], [6.418, 11.194, 0.528], [2.4, 12.789, 11.74], [3.002, 12.656, 1.24], [5.778, 1.234, 0.879]]}}, "structure_relaxed_by_dft": {"cubic_cell_side_angstrom": 14.18, "positions_angstrom": {"S": [[14.171, 9.681, 2.9], [7.602, 5.748, 1.211], [6.22, 4.371, 8.991], [11.666, 12.623, 8.428], [0.351, 10.992, 10.016], [1.782, 2.132, 7.454], [9.159, 12.152, 11.152], [4.843, 13.133, 2.302], [8.435, 13.45, 7.377], [13.417, 10.898, 6.355], [5.994, 8.872, 2.21], [2.885, 7.698, 3.312], [5.065, 12.494, 6.122], [3.055, 6.382, 10.908], [6.814, 8.588, 9.339], [4.151, 7.408, 14.0], [6.534, 13.508, 13.178], [12.163, 13.97, 11.441], [10.032, 13.273, 3.062], [9.357, 10.96, 0.666], [10.304, 8.909, 11.885], [12.217, 0.699, 0.645], [5.808, 8.841, 6.103], [5.753, 11.82, 10.183], [2.557, 6.292, 7.481], [1.024, 0.649, 10.586], [9.846, 4.953, 6.84], [3.432, 9.971, 8.318], [0.261, 3.138, 13.385], [9.418, 9.853, 7.419], [11.154, 3.115, 9.893], [2.409, 1.355, 4.06], [9.173, 1.596, 12.168], [7.955, 1.209, 1.528], [13.076, 6.828, 4.843], [6.52, 5.74, 4.653], [3.009, 4.011, 1.837], [10.016, 6.157, 3.605], [13.954, 13.304, 3.433], [13.441, 9.595, 13.711], [0.432, 6.563, 0.977], [11.002, 9.828, 3.906], [8.613, 5.513, 11.834], [13.365, 7.469, 10.809], [10.659, 4.088, 0.205], [13.523, 3.452, 2.525], [7.666, 11.163, 4.046], [13.271, 4.556, 7.266], [5.768, 1.739, 6.854], [2.901, 0.551, 13.475], [0.466, 4.174, 10.176], [6.985, 9.744, 12.641], [5.324, 4.107, 12.687], [3.868, 11.199, 13.477], [4.841, 1.159, 10.53], [5.854, 2.339, 3.347]], "Sb": [[10.218, 11.977, 6.426], [1.086, 9.726, 5.2], [8.169, 4.509, 3.253], [2.77, 4.55, 9.163], [3.832, 3.349, 4.132], [12.982, 0.341, 5.336], [6.285, 5.727, 11.075], [6.833, 14.086, 5.552], [0.666, 2.624, 5.277], [7.923, 7.533, 5.693], [11.464, 11.54, 2.119], [0.399, 1.671, 1.172], [11.372, 5.22, 8.787], [11.283, 1.243, 2.927], [1.144, 8.859, 11.162], [0.661, 12.847, 7.068], [6.725, 1.942, 9.101], [13.78, 2.387, 8.727], [8.833, 8.733, 13.869], [8.864, 13.95, 13.873], [5.281, 10.651, 4.341], [12.185, 10.404, 9.532], [10.159, 14.146, 10.092], [4.937, 6.639, 2.107], [8.415, 8.928, 3.173], [11.604, 2.41, 12.756], [12.228, 7.679, 13.024], [1.813, 8.77, 1.322], [1.145, 5.301, 2.948], [1.511, 8.416, 8.302], [8.297, 3.927, 13.712], [12.304, 7.906, 2.778], [11.382, 11.51, 12.116], [11.562, 4.75, 5.089], [2.141, 2.342, 11.889], [1.93, 12.421, 4.544], [7.009, 10.508, 7.782], [3.178, 5.316, 13.131], [4.794, 9.539, 10.365], [3.818, 13.304, 9.558], [6.201, 11.312, 0.244], [2.177, 12.883, 12.004], [2.76, 12.024, 1.454], [5.525, 1.071, 1.05]]}}, "run_times": ["melt and quench on a learned NEP in LAMMPS, and an anneal on PET-MAD-S 1.6, 6 runs (100 atoms): 1,103 to 1,231 s each on 4 vCPUs (AMD EPYC).", "r²SCAN+rVV10 relaxation in VASP, 6 runs (100 atoms): 849 to 1,474 s each on 16 vCPUs (AMD EPYC).", "r²SCAN response to a field in VASP, 3 runs (100 atoms): 800 to 1,386 s each on 16 vCPUs (AMD EPYC, Intel Xeon).", "r²SCAN+rVV10 force constants in VASP, 3 runs (100 atoms): 394 to 613 s each on 16 vCPUs (AMD EPYC, Intel Xeon).", "r²SCAN+rVV10 elastic constants in VASP, 6 runs (100 atoms): 639 to 1,072 s each on 16 vCPUs (AMD EPYC, Intel Xeon).", "HSE06 levels in VASP, 4 runs (100 atoms): 125 to 227 s each on 16 vCPUs (AMD EPYC, Intel Xeon).", "r²SCAN optical spectrum in VASP, 4 runs (100 atoms): 391 to 460 s each on 16 vCPUs (AMD EPYC, Intel Xeon).", "r²SCAN response to a field in VASP, with no result: 102 s on 16 vCPUs (AMD EPYC)."]}